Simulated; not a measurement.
{"material": "I4₁/amd YSi₂(001) on Fm-3m TbAs(100)", "family": "joints between two conductors", "design": {"substrate": "TbAs", "film": "YSi2", "fit": 1}, "method": "One abrupt interface between two stoichiometric slabs in vacuum, at 0 K, with the film strained to the substrate. Each crystal was relaxed beforehand in r²SCAN+rVV10 in VASP. The learned potential PET-MAD ranked its faces and endings, and with D3 chose the arrangement, and but for a ferromagnet set the film's thinning and inner displacements and each slab's far face, which DFT holds as they are. r²SCAN+rVV10 in our DFT code (PAW, 480 eV, dipole correction) relaxed up to 6 Å on each side of the interface, and the same atoms of each slab alone, for up to three pairs of endings. The values are those of the pair with the highest work of separation less what its two cuts cost in the potential.", "check_against_measurements": {"summary": "The works were compared with published values for 30 pairs. The 6 pairs of solid elements, whose values rest on estimated surface energies, were 0.27 J/m² off (root mean square), but the 24 of a metal on a carbide, nitride or boride, mostly measured as liquid drops and then raised by 28% (the median by which the solid metals' calculated surface energies exceed their liquids' measured surface tensions), were 1.3 J/m² too high on average, and their differences hardly beat predicting none (1.15 against 1.26 J/m²). The work functions of 41 faces, nearly all of elements, were 0.31 eV off, and 0.11 eV too low on average. Works between other compounds, and the distance, are unchecked. About a fifth of the library was added after this comparison: most of its magnets, ordered alloys and semimetals, every crystal of over 24 atoms, and those with Pr, Nd or a noble gas.", "properties": {"work of separation": {"bar": "missed, with an error in a change of 1.18 J/m², against a bar of 0.45 and 1.44 for predicting no change", "least_change_taken_as_resolved": "1.45 J/m²"}, "contact potential": {"bar": "missed, with an error in a change of 0.41 eV, against a bar of 0.30 and 0.82 for predicting no change", "least_change_taken_as_resolved": "0.45 eV"}}}, "known_limit": "Where our DFT code holds a lanthanide's 4f shell in the core, it uses pslibrary's PAW files with an added f projector. That projector was set by agreement with VASP, so a repeat in VASP isn't wholly independent.", "warnings": ["The 4f electrons of Tb are held in the core, as for a trivalent atom.", "Nothing tests whether the two crystals would react, or whether this interface could be grown. Other faces, endings or oxygen contents can give very different values."], "caution": "Some of these results are doubtful; see the notes after them.", "substrate": {"formula": "TbAs", "space_group": "Fm-3m", "lattice_lengths_A": [5.824, 5.824, 5.824], "face": "(100)", "cells_in_the_ending": 1, "outer_planes_before_relaxing": "TbAs, TbAs at 2.9 Å", "bare_work_function_eV": 4.0}, "film": {"formula": "YSi2", "space_group": "I4_1/amd", "lattice_lengths_A": [3.953, 3.953, 14.593], "face": "(001)", "cells_in_the_ending": 1, "outer_planes_before_relaxing": "Si, Y at 1.2 Å, Si at 2.4 Å", "bare_work_function_eV": 4.5}, "fit": "10 cells of YSi₂(001) on 9 of TbAs(100), with [130] along [011], in 152.6 Å² and 192 atoms; the film is strained by −1.2% and −1.2% in the plane and +1.7% along its normal", "values": {"work_of_separation_J_per_m2": 1.07, "shortest_distance_across_A": 2.46, "contact_potential_eV": 0.51}, "standard_errors": {}, "definitions": {"work_of_separation_J_per_m2": "The energy to part the interface into two relaxed slabs, with the film still strained.", "shortest_distance_across_A": "The shortest distance between an atom of the substrate and one of the film.", "contact_potential_eV": "The film's work function less the substrate's, on the bare faces that join."}, "search": ["the learned potential PET-MAD, with D3's dispersion, relaxed 32 placings, and has a work of separation of 1.01 J/m² for this one", "TbAs ends, before relaxing and in one cell of its face, in TbAs, TbAs at 2.9 Å", "YSi₂ ends, before relaxing and in one cell of its face, in Si, Y at 1.2 Å, Si at 2.4 Å", "the potential has no spin, and was given Y in place of Tb"], "other_endings": [], "bonding": "shortest distance across 2.46 Å (Si–As, the film's atom first); contacts within 1.17 times their covalent radii and 0.7 Å of both atoms' shortest: Si–As 3.9 per nm² at 2.46–2.66 Å, Si–Tb 7.9 per nm² at 2.86–3.38 Å, Y–As 1.3 per nm² at 2.95–3.05 Å, Y–Tb 0.7 per nm² at 3.71 Å", "structure": {"cell_A": [[12.355, 0.0, 0.0], [0.0, 12.355, 0.0], [0.0, 0.0, 38.4]], "symbols": "Tb As Tb As Tb As Tb As Tb As Tb As Tb As Tb As Tb As Tb As Tb As Tb As Tb As Tb As Tb As Tb As Tb As Tb As Tb As Tb As Tb As Tb As Tb As Tb As Tb As Tb As Tb As Tb As Tb As Tb As Tb As Tb As Tb As Tb As Tb As Tb As Si Y Si Si Y Si Si Y Si Si Y Si Si Y Si Si Y Si Si Y Si Si Y Si Si Y Si Si Y Si Si Y Si Si Y Si Si Y Si Si Y Si Si Y Si Si Y Si Si Y Si Si Y Si Si Y Si Si Y Si Si Y Si Si Y Si Si Y Si Si Y Si Si Y Si Si Y Si Si Y Si Si Y Si Si Y Si Si Y Si Si Y Si Si Y Si Si Y Si Si Y Si Si Y Si Si Y Si Si Y Si Si Y Si Si Y Si Si Y Si", "substrate_atoms": 72, "positions_from_the_learned_potential_A": [[2.06, 2.06, 7.15], [12.35, 0.0, 7.01], [12.35, 0.0, 9.94], [2.06, 2.06, 9.97], [2.05, 2.06, 12.87], [0.0, 4.13, 12.87], [0.08, 12.35, 15.77], [2.06, 2.06, 15.78], [2.06, 6.18, 7.15], [12.35, 4.12, 7.01], [12.35, 4.12, 9.94], [2.06, 6.18, 9.97], [2.05, 6.19, 12.85], [0.0, 8.24, 12.91], [12.33, 4.12, 15.8], [2.04, 6.16, 15.73], [2.06, 10.3, 7.15], [12.35, 8.24, 7.01], [12.35, 8.24, 9.94], [2.06, 10.3, 9.97], [2.05, 10.3, 12.85], [0.0, 12.35, 12.85], [0.0, 8.22, 15.87], [2.08, 10.26, 15.71], [6.17, 2.06, 7.15], [4.12, 0.0, 7.01], [4.12, 0.0, 9.94], [6.17, 2.06, 9.97], [6.19, 2.05, 12.87], [4.12, 4.11, 12.82], [4.05, 0.02, 15.71], [6.19, 2.08, 15.76], [6.17, 6.18, 7.15], [4.12, 4.12, 7.01], [4.12, 4.12, 9.94], [6.17, 6.18, 9.97], [6.16, 6.19, 12.87], [4.12, 8.25, 12.84], [4.1, 4.11, 15.65], [6.11, 6.15, 15.76], [6.17, 10.3, 7.15], [4.12, 8.24, 7.01], [4.12, 8.24, 9.94], [6.17, 10.3, 9.97], [6.18, 10.31, 12.8], [4.12, 0.0, 12.84], [4.15, 8.22, 15.74], [6.18, 10.28, 15.6], [10.29, 2.06, 7.15], [8.24, 0.0, 7.01], [8.24, 0.0, 9.94], [10.29, 2.06, 9.97], [10.32, 2.05, 12.81], [8.24, 4.13, 12.83], [8.18, 12.35, 15.8], [10.27, 2.03, 15.6], [10.29, 6.18, 7.15], [8.24, 4.12, 7.01], [8.24, 4.12, 9.94], [10.29, 6.18, 9.97], [10.32, 6.19, 12.87], [8.23, 8.23, 12.88], [8.22, 4.12, 15.67], [10.28, 6.19, 15.8], [10.29, 10.3, 7.15], [8.24, 8.24, 7.01], [8.24, 8.24, 9.94], [10.29, 10.3, 9.97], [10.3, 10.29, 12.85], [8.24, 0.0, 12.86], [8.25, 8.23, 15.78], [10.3, 10.32, 15.7], [9.7, 5.44, 31.39], [12.17, 4.21, 30.28], [9.7, 5.44, 29.1], [10.32, 3.59, 27.82], [11.55, 6.06, 26.62], [10.31, 3.59, 25.5], [12.17, 4.21, 24.2], [9.69, 5.44, 23.04], [12.19, 4.18, 21.87], [11.57, 6.07, 20.61], [10.23, 3.69, 19.63], [9.28, 1.19, 18.33], [10.94, 1.73, 31.39], [1.06, 0.5, 30.28], [10.94, 1.73, 29.1], [11.55, 12.23, 27.82], [0.43, 2.35, 26.62], [11.55, 12.23, 25.5], [1.05, 0.5, 24.2], [10.94, 1.74, 23.04], [1.05, 0.52, 21.87], [0.39, 2.32, 20.46], [11.57, 12.12, 19.55], [10.35, 9.72, 18.08], [12.17, 10.38, 31.39], [2.29, 9.15, 30.28], [12.18, 10.38, 29.1], [0.43, 8.53, 27.82], [1.67, 11.0, 26.62], [0.43, 8.53, 25.5], [2.28, 9.15, 24.2], [12.18, 10.38, 23.09], [2.29, 9.12, 21.86], [1.64, 11.0, 20.6], [0.41, 8.52, 19.56], [11.49, 6.06, 18.22], [6.0, 4.2, 31.39], [8.47, 2.97, 30.28], [6.0, 4.21, 29.1], [6.61, 2.35, 27.82], [7.84, 4.82, 26.62], [6.61, 2.35, 25.5], [8.46, 2.97, 24.2], [5.97, 4.22, 23.14], [8.38, 2.97, 21.89], [7.54, 4.75, 20.63], [6.56, 2.21, 18.69], [5.84, 11.41, 17.82], [7.23, 0.5, 31.39], [9.7, 11.62, 30.28], [7.23, 0.5, 29.1], [7.85, 11.0, 27.82], [9.08, 1.12, 26.62], [7.84, 11.0, 25.5], [9.69, 11.62, 24.2], [7.22, 0.48, 23.06], [9.74, 11.59, 21.89], [9.01, 1.11, 20.66], [8.0, 10.98, 19.58], [6.44, 9.0, 18.05], [8.47, 9.15, 31.39], [10.94, 7.91, 30.28], [8.47, 9.15, 29.1], [9.08, 7.29, 27.82], [10.31, 9.76, 26.62], [9.08, 7.29, 25.5], [10.93, 7.91, 24.2], [8.45, 9.15, 23.05], [10.93, 7.9, 21.89], [10.35, 9.71, 20.57], [9.06, 7.32, 19.51], [7.86, 4.9, 18.4], [2.29, 2.97, 31.39], [4.76, 1.73, 30.28], [2.29, 2.97, 29.1], [2.9, 1.11, 27.82], [4.14, 3.59, 26.62], [2.9, 1.12, 25.5], [4.75, 1.74, 24.2], [2.3, 2.97, 23.04], [4.82, 1.7, 21.84], [4.36, 3.66, 20.65], [2.86, 1.08, 19.47], [1.65, 10.96, 18.14], [3.52, 11.62, 31.39], [6.0, 10.38, 30.28], [3.53, 11.62, 29.1], [4.14, 9.76, 27.82], [5.37, 12.23, 26.62], [4.14, 9.76, 25.5], [5.99, 10.38, 24.2], [3.52, 11.62, 23.03], [5.97, 10.42, 21.8], [5.42, 12.27, 20.38], [4.02, 9.79, 19.47], [2.6, 7.21, 18.06], [4.76, 7.91, 31.39], [7.23, 6.68, 30.28], [4.76, 7.91, 29.1], [5.37, 6.06, 27.82], [6.61, 8.53, 26.62], [5.37, 6.06, 25.5], [7.22, 6.68, 24.2], [4.75, 7.93, 23.08], [7.15, 6.71, 21.84], [6.53, 8.52, 20.49], [5.32, 6.21, 18.78], [3.99, 3.51, 18.43], [1.05, 6.67, 31.39], [3.53, 5.44, 30.28], [1.06, 6.68, 29.1], [1.67, 4.82, 27.82], [2.9, 7.29, 26.62], [1.67, 4.82, 25.5], [3.52, 5.44, 24.2], [1.06, 6.67, 23.06], [3.57, 5.5, 21.85], [2.94, 7.29, 20.47], [1.67, 4.83, 19.54], [11.49, 1.97, 17.73]], "relaxed_positions_A": [[2.06, 2.06, 7.15], [12.35, 0.0, 7.01], [12.35, 0.0, 9.94], [2.06, 2.06, 9.97], [2.04, 2.06, 12.88], [0.0, 4.13, 12.89], [0.05, 12.34, 15.81], [2.07, 2.04, 15.85], [2.06, 6.18, 7.15], [12.35, 4.12, 7.01], [12.35, 4.12, 9.94], [2.06, 6.18, 9.97], [2.05, 6.19, 12.86], [-0.0, 8.23, 12.92], [12.31, 4.11, 15.83], [2.04, 6.15, 15.79], [2.06, 10.3, 7.15], [12.35, 8.24, 7.01], [12.35, 8.24, 9.94], [2.06, 10.3, 9.97], [2.04, 10.3, 12.84], [-0.0, 12.34, 12.86], [-0.01, 8.21, 15.93], [2.08, 10.26, 15.73], [6.17, 2.06, 7.15], [4.12, 0.0, 7.01], [4.12, 0.0, 9.94], [6.17, 2.06, 9.97], [6.18, 2.05, 12.86], [4.11, 4.11, 12.82], [4.05, 0.01, 15.7], [6.19, 2.06, 15.77], [6.17, 6.18, 7.15], [4.12, 4.12, 7.01], [4.12, 4.12, 9.94], [6.17, 6.18, 9.97], [6.17, 6.18, 12.86], [4.11, 8.24, 12.83], [4.09, 4.08, 15.66], [6.1, 6.15, 15.76], [6.17, 10.3, 7.15], [4.12, 8.24, 7.01], [4.12, 8.24, 9.94], [6.17, 10.3, 9.97], [6.18, 10.3, 12.8], [4.11, -0.0, 12.84], [4.15, 8.22, 15.69], [6.17, 10.29, 15.61], [10.29, 2.06, 7.15], [8.24, 0.0, 7.01], [8.24, 0.0, 9.94], [10.29, 2.06, 9.97], [10.32, 2.04, 12.83], [8.24, 4.12, 12.84], [8.19, 12.35, 15.79], [10.27, 2.03, 15.65], [10.29, 6.18, 7.15], [8.24, 4.12, 7.01], [8.24, 4.12, 9.94], [10.29, 6.18, 9.97], [10.31, 6.19, 12.87], [8.23, 8.23, 12.87], [8.2, 4.12, 15.67], [10.25, 6.18, 15.83], [10.29, 10.3, 7.15], [8.24, 8.24, 7.01], [8.24, 8.24, 9.94], [10.29, 10.3, 9.97], [10.3, 10.28, 12.85], [8.24, -0.0, 12.86], [8.22, 8.21, 15.77], [10.28, 10.3, 15.73], [9.72, 5.45, 31.44], [12.19, 4.21, 30.32], [9.72, 5.45, 29.14], [10.34, 3.6, 27.86], [11.57, 6.07, 26.66], [10.33, 3.6, 25.54], [12.18, 4.22, 24.25], [9.71, 5.45, 23.08], [12.2, 4.18, 21.85], [11.53, 6.06, 20.59], [10.21, 3.69, 19.65], [9.29, 1.2, 18.32], [10.96, 1.74, 31.44], [1.07, 0.51, 30.32], [10.96, 1.74, 29.14], [11.57, 12.24, 27.86], [0.45, 2.36, 26.66], [11.57, 12.24, 25.54], [1.07, 0.51, 24.25], [10.96, 1.75, 23.06], [1.07, 0.53, 21.85], [0.43, 2.35, 20.43], [11.55, 12.12, 19.6], [10.36, 9.73, 18.12], [12.19, 10.39, 31.44], [2.31, 9.16, 30.32], [12.19, 10.39, 29.14], [0.45, 8.54, 27.86], [1.69, 11.01, 26.66], [0.45, 8.54, 25.54], [2.3, 9.16, 24.25], [12.19, 10.39, 23.11], [2.31, 9.12, 21.85], [1.66, 11.0, 20.58], [0.4, 8.51, 19.6], [11.48, 6.07, 18.19], [6.01, 4.21, 31.44], [8.49, 2.98, 30.32], [6.02, 4.22, 29.14], [6.63, 2.36, 27.86], [7.86, 4.83, 26.66], [6.63, 2.36, 25.54], [8.48, 2.98, 24.25], [5.99, 4.23, 23.18], [8.36, 2.98, 21.92], [7.48, 4.74, 20.65], [6.57, 2.18, 18.69], [5.84, 11.45, 17.85], [7.25, 0.51, 31.44], [9.72, 11.63, 30.32], [7.25, 0.51, 29.14], [7.86, 11.01, 27.86], [9.1, 1.13, 26.66], [7.86, 11.01, 25.54], [9.71, 11.63, 24.25], [7.22, 0.48, 23.08], [9.74, 11.6, 21.9], [9.0, 1.13, 20.65], [7.99, 11.0, 19.62], [6.45, 9.02, 18.04], [8.49, 9.16, 31.44], [10.96, 7.92, 30.32], [8.49, 9.16, 29.14], [9.1, 7.3, 27.86], [10.33, 9.77, 26.66], [9.1, 7.3, 25.54], [10.95, 7.92, 24.25], [8.46, 9.15, 23.08], [10.92, 7.91, 21.9], [10.32, 9.73, 20.59], [9.05, 7.33, 19.52], [7.87, 4.9, 18.44], [2.31, 2.98, 31.44], [4.78, 1.74, 30.32], [2.31, 2.98, 29.14], [2.92, 1.12, 27.86], [4.16, 3.6, 26.66], [2.92, 1.13, 25.54], [4.77, 1.75, 24.25], [2.31, 2.98, 23.06], [4.82, 1.7, 21.83], [4.43, 3.7, 20.68], [2.84, 1.09, 19.38], [1.63, 10.97, 18.11], [3.54, 11.63, 31.44], [6.02, 10.39, 30.32], [3.55, 11.63, 29.14], [4.16, 9.77, 27.86], [5.39, 12.24, 26.66], [4.16, 9.77, 25.54], [6.01, 10.39, 24.25], [3.53, 11.64, 23.06], [5.97, 10.42, 21.79], [5.38, 12.26, 20.37], [4.01, 9.78, 19.44], [2.56, 7.28, 18.01], [4.78, 7.92, 31.44], [7.25, 6.69, 30.32], [4.78, 7.92, 29.14], [5.39, 6.07, 27.86], [6.63, 8.54, 26.66], [5.39, 6.07, 25.54], [7.24, 6.69, 24.25], [4.76, 7.94, 23.12], [7.14, 6.73, 21.85], [6.49, 8.52, 20.48], [5.33, 6.25, 18.71], [4.02, 3.55, 18.47], [1.07, 6.68, 31.44], [3.55, 5.45, 30.32], [1.08, 6.69, 29.14], [1.69, 4.83, 27.86], [2.92, 7.3, 26.66], [1.69, 4.83, 25.54], [3.54, 5.45, 24.25], [1.08, 6.69, 23.07], [3.57, 5.52, 21.85], [2.99, 7.29, 20.43], [1.68, 4.87, 19.53], [11.52, 1.97, 17.77]], "largest_force_eV_per_A": 0.018}, "notes_on_the_results": {"warnings": ["The interface has rearranged, moving an atom of Si in YSi₂ by 1.4 Å. The work includes that, and another search could end elsewhere."]}, "run_times": ["structure search with the learned potential PET-MAD and D3 (192 atoms): 186 s on 16 vCPUs (Intel Xeon).", "r²SCAN+rVV10 relaxation of a slab in our DFT code, 3 runs (72 to 192 atoms): 31 to 621 s each on 16 vCPUs (AMD EPYC, Intel Xeon).", "r²SCAN+rVV10 single point of a slab in our DFT code (192 atoms): 345 s on 60 vCPUs (AMD EPYC).", "r²SCAN+rVV10 single point of a slab in our DFT code, 2 runs (72 to 120 atoms): 65 to 140 s each on 16 vCPUs (AMD EPYC, Intel Xeon)."]}